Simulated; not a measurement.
{"formula": "Tl5Nb2S4Cl9", "space_group": "Immm", "property": "band gap under pressure", "method": {"name": "r²SCAN+rVV10, from cells of slightly less and more volume with the shape and atoms relaxed, at 0 K", "program": "dft", "known_error": "In our tests of r²SCAN on nine mostly stiff crystals without moments, the gap's dE/d ln V was on average 1.0 eV from the measured one and its dE/dP 7 meV per GPa, though a soft crystal's error per GPa can be many times that."}, "notes": ["The slopes leave out spin–orbit coupling, which can change them.", "The remaining notes are on the crystal's structure and ground state.", "The gap in r²SCAN+rVV10 is typically 20 to 30% too narrow, by our tests."], "structure": {"cell": {"a": 6.939, "b": 9.411, "c": 15.686}, "sites": [["Tl", "2a", 0, 0, 0], ["Tl", "8l", 0, 0.2834, 0.3343], ["Nb", "4j", 0.5, 0, 0.4079], ["S", "8n", 0.2558, 0.3932, 0], ["Cl", "2b", 0, 0.5, 0.5], ["Cl", "8l", 0, 0.2343, 0.1379], ["Cl", "8m", 0.2525, 0, 0.2891]], "relaxed_in": "r²SCAN+rVV10", "starting_structure": "a calculated one from the Materials Project"}, "values": {"gap_slope_with_pressure_meV_per_GPa": -99.4, "gap_slope_with_log_volume_eV": 2.54, "least_direct_gap_slope_with_log_volume_eV": 2.49, "hydrostatic_bulk_modulus_GPa": 25.5}, "ground_state": {"method": "r²SCAN+rVV10", "program": "dft", "energy_above_hull_meV_per_atom": 0, "band_gap_eV": 1.66, "band_gap_with_spin_orbit_eV": 1.65, "magnetic_order": "none"}, "notes_on_the_results": {"notes": ["With 2% less and more volume (steps of 0.02 in ln V), and the shape and atoms relaxed, the pressure changes by +0.54 and −0.48 GPa, which is a bulk modulus of 25.5 GPa. Each 1% of volume changes a by 0.35%, b by 0.54% and c by 0.11%.", "The r²SCAN+rVV10 gap changes by −52 meV when squeezed and by +49 meV when stretched, so dE/d ln V is 2.54 eV and dE/dP is −99.4 meV per GPa.", "The least direct gap changes by −51 meV when squeezed and by +48 meV when stretched, so its dE/d ln V is 2.49 eV and its dE/dP is −97.6 meV per GPa."]}, "run_times": {"this_property": ["r²SCAN+rVV10 relaxation in a fixed cell, 8 runs (20 atoms, 80 k-points): from 11 s (1 step) to 25 s (5 steps) on 16 vCPUs (AMD EPYC), summing to 2.4 min.", "r²SCAN+rVV10 single point with band energies, 3 runs (20 atoms, 24 k-points): from 9 s (bands at 28 k-points) to 11 s (bands at 43 k-points) on 16 vCPUs (AMD EPYC), summing to 31 s.", "Together these used 46 vCPU-minutes."]}}